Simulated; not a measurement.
{"material": "Ti₂Ga₃ on N-terminated diamond(111)", "family": "contacts to diamond", "design": {"semiconductor": "diamond", "face": "(111)", "contact": "Ti2Ga3", "termination": "N"}, "name": "Ti₂Ga₃ on N-terminated diamond(111)", "semiconductor": "diamond", "semiconductor_face": "(111)", "contact": "Ti2Ga3", "contact_structure": "relaxed from COD 1522704", "contact_space_group": "P4/m", "spin": "none, so any magnetic order is left out", "terminating_element": "N", "segregated_element": null, "method": "Periodic cells of alternating semiconductor and contact, each with two interfaces and its own orientation of the contact, which takes the strain. The learned potential PET-MAD chose each cell's endings and arrangement. Our DFT code then relaxed all but the semiconductor's middle in r²SCAN (PAW, 480 eV). A barrier joins r²SCAN's Fermi level to the bulk's HSE06 band edges through the electrostatic potential in that middle, with spin–orbit coupling in the valence edge. It and the interface energy are means of the cell's two interfaces. The interface energy is against the bulk semiconductor and the strained contact, whose strain energy is the learned potential's, at the chemical potentials given, which are in the middle of any range that is left free, and against the pure element for any added atoms. That with no reservoir has each cell at the potentials that favour it least, of those that the two crystals allow. A relaxation has settled once its forces are under 0.12 eV/Å and the next step promises under 0.03 eV, or once they are under 0.35 eV/Å and two steps have gained under 0.03 eV.", "check_against_measurements": {"summary": "This method failed its comparison with measurements on such contacts. Against published hole barriers of 38 contacts on bare or terminated diamond, it was 0.62 eV off (root mean square), and 0.31 eV too high on average. The difference between two contacts or terminations was 0.66 eV off, which ties with the 0.67 eV of predicting none. Compounds and interface energies are unchecked. That comparison came before terminated faces were made to keep their order, and a rerun of most of those cases was no better. The calculated gap is 5.30 eV, against a measured 5.47 (as quoted by Baumann and Nemanich, Journal of Applied Physics 83, 2072, 1998). So these values are this method's, and aren't known to be a real contact's.", "properties": {}}, "notes": ["every interface is clean and at 0 K; the search lets the outer 3 to 4 Å of each crystal mix, which for a reactive metal can take up most or all of the contact, as that may be only 11 Å thick", "the search is short and can miss the lowest arrangement, and the barriers have no image lowering or band bending", "the k-mesh is shifted to leave out the zone's centre, so states at a band's very edge aren't sampled; a negative barrier means that the Fermi level lies in the band, and its size is rough", "VASP supplied the band edges' small steps from the k-mesh to the true extrema, and the spin–orbit shift", "each face has one terminating atom for each of its outer atoms, and the search favoured arrangements that keep that layer on it under the contact"], "caution": "Some of these results are doubtful; see the notes after them.", "electron_barrier_eV": 0.85, "hole_barrier_eV": 4.45, "hse06_band_gap_eV": 5.3, "interface_energy_J_per_m2": 4.49, "interface_energy_with_no_reservoir_J_per_m2": 4.49, "values_are": "means over the cells", "cells_without_a_result": 0, "barrier_standard_error_eV": 0.12, "barrier_standard_error_is": "from the 0.17 eV by which such a contact's cells usually scatter", "chemical_potentials_against_the_elements_eV": {"C": 0.0, "Ti": -0.64, "Ga": -0.43}, "cells": [{"contact_face": "(100)", "contact_strains_percent": [4.8, -5.0], "area_angstrom2": 49.4, "formula": "C162Ga30N18Ti20", "electron_barrier_eV": 0.83, "hole_barrier_eV": 4.46, "interface_energy_J_per_m2": 4.5, "k_mesh": [4, 4, 1], "largest_force_eV_per_angstrom": 0.149, "relaxation_settled": false, "thickest_mixed_layer_angstrom": 0.0, "contact_atoms": 50, "contact_atoms_over_3.6_angstrom_from_the_semiconductors": 50, "structure_from_the_learned_potential": {"lattice_angstrom": [[7.553, 0.0, 0.0], [-3.777, 6.541, 0.0], [1.224, 2.121, 38.367]], "species": ["Ti", "Ti", "Ga", "Ga", "Ti", "Ti", "Ga", "Ga", "Ti", "Ga", "Ga", "Ti", "N", "N", "N", "N", "N", "N", "N", "N", "N", "C", "C", "C", "C", "C", "C", "C", "C", "C", "C", "C", "C", "C", "C", "C", "C", "C", "C", "C", "C", "C", "C", "C", "C", "C", "C", "C", "C", "C", "C", "C", "C", "C", "C", "C", "C", "C", "C", "C", "C", "C", "C", "C", "C", "C", "C", "C", "C", "C", "C", "C", "C", "C", "C", "C", "C", "C", "C", "C", "C", "C", "C", "C", "C", "C", "C", "C", "C", "C", "C", "C", "C", "C", "C", "C", "C", "C", "C", "C", "C", "C", "C", "C", "C", "C", "C", "C", "C", "C", "C", "C", "C", "C", "C", "C", "C", "C", "C", "C", "C", "C", "C", "C", "C", "C", "C", "C", "C", "C", "C", "C", "C", "C", "C", "C", "C", "C", "C", "C", "C", "C", "C", "C", "C", "C", "C", "C", "C", "C", "C", "C", "C", "C", "C", "C", "C", "C", "C", "C", "C", "C", "C", "C", "C", "C", "C", "C", "C", "C", "C", "C", "C", "C", "C", "C", "C", "C", "C", "C", "C", "C", "C", "N", "N", "N", "N", "N", "N", "N", "N", "N", "Ti", "Ga", "Ga", "Ti", "Ga", "Ga", "Ti", "Ti", "Ga", "Ga", "Ti", "Ti", "Ga", "Ga", "Ga", "Ga", "Ga", "Ga", "Ti", "Ti", "Ga", "Ga", "Ti", "Ti", "Ga", "Ga", "Ti", "Ti", "Ga", "Ga", "Ti", "Ti", "Ga", "Ga", "Ga", "Ga", "Ga", "Ga"], "cartesian_positions_angstrom": [[3.793, 1.214, -15.836], [0.018, 1.221, -15.82], [5.686, 2.923, -15.104], [1.903, 2.92, -15.099], [3.789, 4.922, -14.708], [0.016, 4.932, -14.62], [1.866, 0.342, -13.859], [5.723, 0.335, -13.857], [3.805, 2.124, -13.157], [-1.966, 4.227, -12.926], [1.989, 4.22, -12.922], [0.0, 2.28, -12.854], [3.786, 2.183, -10.577], [-1.231, 2.177, -10.541], [1.239, 2.185, -10.534], [2.507, 4.375, -10.513], [0.002, 0.007, -10.518], [-2.492, 4.369, -10.512], [1.257, 6.545, -10.516], [2.53, 0.004, -10.5], [0.004, 4.362, -10.482], [2.517, 2.916, -10.023], [5.055, 2.911, -10.017], [3.787, 5.103, -10.01], [3.786, 0.72, -9.997], [6.297, 0.717, -9.994], [1.264, 0.719, -9.994], [1.254, 5.106, -9.983], [-1.24, 5.104, -9.98], [0.001, 2.919, -9.966], [5.043, 2.912, -8.481], [3.78, 5.09, -8.475], [2.519, 2.909, -8.485], [6.299, 0.734, -8.468], [1.263, 0.733, -8.469], [1.261, 5.093, -8.463], [3.776, 0.738, -8.471], [-1.258, 5.097, -8.46], [0.008, 2.908, -8.456], [3.779, 3.635, -7.975], [-2.519, 5.822, -7.96], [-1.251, 3.639, -7.958], [2.52, 5.818, -7.962], [5.035, 1.462, -7.963], [2.52, 1.464, -7.962], [1.265, 3.639, -7.957], [0.007, 1.455, -7.95], [0.006, 5.823, -7.958], [3.774, 3.636, -6.424], [-1.262, 3.637, -6.414], [2.519, 5.818, -6.418], [-2.52, 5.818, -6.415], [5.035, 1.456, -6.416], [-0.0, 1.453, -6.408], [-0.002, 5.82, -6.42], [2.514, 1.456, -6.417], [1.262, 3.638, -6.412], [3.774, 2.184, -5.912], [2.519, 4.366, -5.906], [3.777, 6.541, -5.903], [5.036, 0.002, -5.904], [5.033, 4.364, -5.912], [2.514, 0.004, -5.907], [-0.0, 4.367, -5.906], [6.293, 2.183, -5.905], [1.259, 2.184, -5.905], [3.776, 2.182, -4.37], [2.518, 4.359, -4.363], [-0.001, 4.361, -4.365], [1.263, 6.544, -4.363], [5.035, 4.361, -4.369], [3.777, 6.542, -4.365], [1.26, 2.185, -4.366], [2.517, 0.004, -4.368], [-1.26, 2.183, -4.365], [5.034, 2.909, -3.854], [3.776, 5.09, -3.855], [6.298, 0.73, -3.851], [0.0, 2.908, -3.855], [-1.258, 5.092, -3.855], [1.26, 0.731, -3.856], [2.52, 2.906, -3.852], [1.257, 5.09, -3.855], [3.777, 0.728, -3.853], [5.036, 2.907, -2.313], [3.777, 5.088, -2.313], [6.294, 0.727, -2.313], [0.0, 2.907, -2.313], [-1.259, 5.088, -2.313], [1.259, 0.727, -2.313], [2.518, 2.907, -2.313], [1.259, 5.088, -2.313], [3.777, 0.727, -2.313], [-1.259, 3.634, -1.799], [-2.518, 5.814, -1.799], [0.0, 1.454, -1.799], [1.259, 3.634, -1.799], [0.0, 5.814, -1.799], [2.518, 1.454, -1.799], [3.777, 3.634, -1.799], [2.518, 5.814, -1.799], [5.036, 1.454, -1.799], [-1.259, 3.634, -0.257], [-2.518, 5.814, -0.257], [0.0, 1.454, -0.257], [1.259, 3.634, -0.257], [0.0, 5.814, -0.257], [2.518, 1.454, -0.257], [3.777, 3.634, -0.257], [2.518, 5.814, -0.257], [5.036, 1.454, -0.257], [0.0, 4.361, 0.257], [-1.259, 6.541, 0.257], [1.259, 2.18, 0.257], [2.518, 4.361, 0.257], [1.259, 6.541, 0.257], [3.777, 2.18, 0.257], [5.036, 4.361, 0.257], [0.0, 0.0, 0.257], [-1.259, 2.18, 0.257], [0.0, 4.361, 1.799], [-1.259, 6.541, 1.799], [1.259, 2.18, 1.799], [2.518, 4.361, 1.799], [1.259, 6.541, 1.799], [3.777, 2.18, 1.799], [5.036, 4.361, 1.799], [0.0, 0.0, 1.799], [-1.259, 2.18, 1.799], [1.259, 5.088, 2.313], [3.777, 0.727, 2.313], [2.518, 2.907, 2.313], [3.777, 5.088, 2.313], [6.294, 0.727, 2.313], [5.036, 2.907, 2.313], [-1.259, 5.088, 2.313], [1.259, 0.727, 2.313], [0.0, 2.907, 2.313], [1.257, 5.088, 3.853], [3.78, 0.728, 3.852], [2.519, 2.905, 3.854], [3.781, 5.089, 3.854], [6.296, 0.724, 3.854], [5.035, 2.91, 3.854], [-1.259, 5.085, 3.857], [1.257, 0.727, 3.854], [0.003, 2.908, 3.858], [2.52, 5.812, 4.364], [3.777, 3.635, 4.366], [5.039, 1.456, 4.363], [-2.516, 5.818, 4.369], [-1.259, 3.632, 4.365], [-0.0, 1.453, 4.366], [-0.003, 5.816, 4.365], [2.518, 1.45, 4.366], [1.262, 3.633, 4.366], [2.52, 5.816, 5.909], [5.034, 1.455, 5.904], [3.778, 3.638, 5.912], [0.0, 1.452, 5.911], [1.258, 3.632, 5.908], [-1.258, 3.636, 5.91], [0.001, 5.816, 5.908], [2.52, 1.455, 5.91], [-2.516, 5.815, 5.922], [1.259, 6.544, 6.406], [2.516, 4.361, 6.413], [3.778, 2.182, 6.418], [1.26, 2.174, 6.417], [-0.001, 4.362, 6.415], [6.294, 2.179, 6.417], [7.554, 0.005, 6.431], [2.52, 0.007, 6.432], [5.039, 4.361, 6.428], [1.257, 6.531, 7.918], [2.512, 4.355, 7.933], [-1.26, 2.194, 7.944], [0.011, 4.348, 7.94], [1.259, 2.197, 7.945], [3.774, 2.19, 7.947], [5.037, 4.351, 7.966], [2.525, -0.0, 7.972], [3.77, 6.544, 7.972], [2.512, 2.916, 8.461], [1.26, 5.087, 8.437], [0.001, 2.905, 8.463], [5.034, 2.903, 8.472], [3.764, 5.085, 8.471], [-1.243, 5.084, 8.473], [3.797, 0.727, 8.493], [6.269, 0.734, 8.489], [1.26, 0.732, 8.528], [5.058, 0.647, 10.823], [-0.736, 5.244, 10.883], [3.213, 5.228, 10.892], [1.207, 0.796, 11.108], [-0.692, 2.586, 11.81], [3.168, 2.568, 11.812], [1.235, 4.512, 12.58], [-2.534, 4.527, 12.664], [3.131, 0.002, 13.05], [6.9, -0.008, 13.063], [5.016, 1.696, 13.774], [1.24, 1.702, 13.788], [-0.648, 3.692, 14.341], [3.125, 3.691, 14.337], [-2.531, 5.791, 15.034], [1.243, 5.783, 14.996], [-0.652, 1.351, 15.668], [3.131, 1.352, 15.668], [5.017, 3.36, 16.258], [1.241, 3.369, 16.261], [-0.65, 5.127, 17.022], [3.13, 5.128, 17.019], [5.016, 0.532, 17.353], [1.24, 0.547, 17.357], [-0.648, 2.518, 18.161], [3.129, 2.518, 18.16], [-2.537, 4.486, 18.965], [1.241, 4.501, 18.969], [3.129, 6.452, 19.3], [-0.651, 6.452, 19.301], [5.017, 1.666, 20.058], [1.24, 1.676, 20.06], [-0.645, 3.688, 20.654], [3.125, 3.686, 20.654], [-2.532, 5.786, 21.289], [1.246, 5.794, 21.328], [-0.651, 1.348, 21.982], [3.13, 1.346, 21.984]]}, "structure_relaxed_in_r2scan": {"lattice_angstrom": [[7.553, 0.0, 0.0], [-3.777, 6.541, 0.0], [1.22, 2.184, 40.672]], "species": ["Ti", "Ti", "Ga", "Ga", "Ti", "Ti", "Ga", "Ga", "Ti", "Ga", "Ga", "Ti", "N", "N", "N", "N", "N", "N", "N", "N", "N", "C", "C", "C", "C", "C", "C", "C", "C", "C", "C", "C", "C", "C", "C", "C", "C", "C", "C", "C", "C", "C", "C", "C", "C", "C", "C", "C", "C", "C", "C", "C", "C", "C", "C", "C", "C", "C", "C", "C", "C", "C", "C", "C", "C", "C", "C", "C", "C", "C", "C", "C", "C", "C", "C", "C", "C", "C", "C", "C", "C", "C", "C", "C", "C", "C", "C", "C", "C", "C", "C", "C", "C", "C", "C", "C", "C", "C", "C", "C", "C", "C", "C", "C", "C", "C", "C", "C", "C", "C", "C", "C", "C", "C", "C", "C", "C", "C", "C", "C", "C", "C", "C", "C", "C", "C", "C", "C", "C", "C", "C", "C", "C", "C", "C", "C", "C", "C", "C", "C", "C", "C", "C", "C", "C", "C", "C", "C", "C", "C", "C", "C", "C", "C", "C", "C", "C", "C", "C", "C", "C", "C", "C", "C", "C", "C", "C", "C", "C", "C", "C", "C", "C", "C", "C", "C", "C", "C", "C", "C", "C", "C", "C", "N", "N", "N", "N", "N", "N", "N", "N", "N", "Ti", "Ga", "Ga", "Ti", "Ga", "Ga", "Ti", "Ti", "Ga", "Ga", "Ti", "Ti", "Ga", "Ga", "Ga", "Ga", "Ga", "Ga", "Ti", "Ti", "Ga", "Ga", "Ti", "Ti", "Ga", "Ga", "Ti", "Ti", "Ga", "Ga", "Ti", "Ti", "Ga", "Ga", "Ga", "Ga", "Ga", "Ga"], "cartesian_positions_angstrom": [[3.785, 1.084, -17.146], [0.006, 1.085, -17.144], [5.665, 2.861, -16.42], [1.885, 2.861, -16.42], [3.78, 4.846, -15.92], [0.001, 4.844, -15.922], [1.904, 0.226, -15.098], [5.68, 0.226, -15.095], [3.777, 2.113, -14.504], [-1.861, 4.016, -14.097], [1.912, 4.018, -14.099], [0.004, 2.101, -14.51], [3.776, 2.181, -10.531], [-1.259, 2.176, -10.525], [1.254, 2.178, -10.526], [2.515, 4.355, -10.522], [-0.0, -0.001, -10.528], [-2.52, 4.358, -10.521], [1.254, 6.538, -10.525], [2.516, -0.004, -10.528], [-0.001, 4.358, -10.524], [2.513, 2.904, -10.026], [5.037, 2.906, -10.025], [3.772, 5.086, -10.024], [3.772, 0.725, -10.025], [6.291, 0.722, -10.024], [1.259, 0.725, -10.023], [1.257, 5.084, -10.024], [-1.26, 5.084, -10.024], [-0.004, 2.906, -10.022], [5.034, 2.905, -8.479], [3.775, 5.086, -8.479], [2.516, 2.905, -8.48], [6.292, 0.726, -8.48], [1.257, 0.725, -8.48], [1.257, 5.087, -8.479], [3.774, 0.725, -8.48], [-1.261, 5.086, -8.479], [-0.003, 2.905, -8.478], [3.774, 3.632, -7.968], [-2.52, 5.814, -7.966], [-1.262, 3.632, -7.966], [2.516, 5.814, -7.968], [5.032, 1.452, -7.967], [2.515, 1.452, -7.967], [1.256, 3.632, -7.968], [-0.002, 1.451, -7.967], [-0.002, 5.813, -7.968], [3.776, 3.633, -6.424], [-1.259, 3.634, -6.424], [2.517, 5.813, -6.426], [-2.518, 5.813, -6.425], [5.034, 1.452, -6.424], [-0.0, 1.452, -6.424], [-0.0, 5.813, -6.426], [2.518, 1.453, -6.424], [1.259, 3.633, -6.425], [3.776, 2.18, -5.909], [2.518, 4.36, -5.911], [3.776, 6.539, -5.908], [5.035, -0.002, -5.91], [5.034, 4.36, -5.91], [2.517, -0.002, -5.911], [0.0, 4.36, -5.909], [6.294, 2.18, -5.911], [1.259, 2.18, -5.91], [3.776, 2.18, -4.365], [2.517, 4.361, -4.368], [-0.001, 4.36, -4.367], [1.258, 6.54, -4.367], [5.035, 4.36, -4.367], [3.776, 6.54, -4.366], [1.258, 2.18, -4.367], [2.517, -0.002, -4.368], [-1.26, 2.18, -4.368], [5.035, 2.907, -3.852], [3.776, 5.086, -3.852], [6.293, 0.726, -3.853], [-0.001, 2.907, -3.853], [-1.259, 5.086, -3.853], [1.259, 0.726, -3.853], [2.516, 2.908, -3.853], [1.257, 5.086, -3.853], [3.775, 0.725, -3.853], [5.036, 2.907, -2.313], [3.777, 5.088, -2.313], [6.294, 0.727, -2.313], [0.0, 2.907, -2.313], [-1.259, 5.088, -2.313], [1.259, 0.727, -2.313], [2.518, 2.907, -2.313], [1.259, 5.088, -2.313], [3.777, 0.727, -2.313], [-1.259, 3.634, -1.799], [-2.518, 5.814, -1.799], [0.0, 1.454, -1.799], [1.259, 3.634, -1.799], [0.0, 5.814, -1.799], [2.518, 1.454, -1.799], [3.777, 3.634, -1.799], [2.518, 5.814, -1.799], [5.036, 1.454, -1.799], [-1.259, 3.634, -0.257], [-2.518, 5.814, -0.257], [0.0, 1.454, -0.257], [1.259, 3.634, -0.257], [0.0, 5.814, -0.257], [2.518, 1.454, -0.257], [3.777, 3.634, -0.257], [2.518, 5.814, -0.257], [5.036, 1.454, -0.257], [0.0, 4.361, 0.257], [-1.259, 6.541, 0.257], [1.259, 2.18, 0.257], [2.518, 4.361, 0.257], [1.259, 6.541, 0.257], [3.777, 2.18, 0.257], [5.036, 4.361, 0.257], [0.0, 0.0, 0.257], [-1.259, 2.18, 0.257], [0.0, 4.361, 1.799], [-1.259, 6.541, 1.799], [1.259, 2.18, 1.799], [2.518, 4.361, 1.799], [1.259, 6.541, 1.799], [3.777, 2.18, 1.799], [5.036, 4.361, 1.799], [0.0, 0.0, 1.799], [-1.259, 2.18, 1.799], [1.259, 5.088, 2.313], [3.777, 0.727, 2.313], [2.518, 2.907, 2.313], [3.777, 5.088, 2.313], [6.294, 0.727, 2.313], [5.036, 2.907, 2.313], [-1.259, 5.088, 2.313], [1.259, 0.727, 2.313], [0.0, 2.907, 2.313], [1.258, 5.088, 3.855], [3.776, 0.727, 3.854], [2.517, 2.906, 3.854], [3.776, 5.089, 3.854], [6.294, 0.726, 3.854], [5.035, 2.907, 3.854], [-1.26, 5.087, 3.854], [1.258, 0.727, 3.855], [0.0, 2.907, 3.855], [2.517, 5.814, 4.368], [3.776, 3.634, 4.367], [5.035, 1.454, 4.368], [-2.518, 5.815, 4.37], [-1.26, 3.634, 4.368], [-0.002, 1.454, 4.369], [-0.002, 5.815, 4.368], [2.517, 1.453, 4.37], [1.259, 3.634, 4.367], [2.518, 5.814, 5.912], [5.035, 1.453, 5.911], [3.776, 3.635, 5.91], [-0.0, 1.454, 5.912], [1.258, 3.634, 5.911], [-1.259, 3.634, 5.912], [-0.0, 5.815, 5.912], [2.518, 1.453, 5.912], [-2.519, 5.814, 5.913], [1.259, 6.541, 6.421], [2.517, 4.36, 6.422], [3.776, 2.181, 6.423], [1.259, 2.179, 6.423], [-0.001, 4.361, 6.422], [6.293, 2.18, 6.423], [7.553, 0.002, 6.424], [2.516, 0.0, 6.424], [5.035, 4.361, 6.422], [1.26, 6.54, 7.964], [2.514, 4.363, 7.965], [-1.26, 2.183, 7.966], [-0.002, 4.36, 7.965], [1.259, 2.182, 7.969], [3.775, 2.18, 7.967], [5.036, 4.362, 7.967], [2.519, 0.0, 7.971], [3.773, 6.538, 7.971], [2.518, 2.91, 8.466], [1.256, 5.088, 8.459], [-0.001, 2.907, 8.466], [5.033, 2.906, 8.467], [3.774, 5.085, 8.464], [-1.259, 5.09, 8.463], [3.78, 0.727, 8.468], [6.291, 0.73, 8.467], [1.256, 0.725, 8.481], [5.014, 0.714, 12.162], [-0.666, 5.341, 11.774], [3.108, 5.347, 11.768], [1.247, 0.708, 12.175], [-0.661, 2.599, 12.738], [3.117, 2.603, 12.73], [1.245, 4.526, 13.581], [-2.537, 4.523, 13.58], [3.136, -0.036, 14.084], [6.909, -0.038, 14.082], [5.015, 1.74, 14.796], [1.234, 1.74, 14.796], [-0.655, 3.75, 15.328], [3.122, 3.746, 15.329], [-2.544, 5.806, 16.0], [1.233, 5.807, 16.002], [-0.653, 1.346, 16.682], [3.124, 1.345, 16.681], [5.002, 3.366, 17.248], [1.227, 3.367, 17.247], [-0.658, 5.108, 18.01], [3.118, 5.109, 18.01], [5.004, 0.512, 18.374], [1.228, 0.512, 18.375], [-0.656, 2.502, 19.164], [3.12, 2.502, 19.164], [-2.54, 4.492, 19.954], [1.236, 4.491, 19.954], [3.122, 6.436, 20.318], [-0.654, 6.436, 20.317], [5.014, 1.638, 21.081], [1.238, 1.638, 21.08], [-0.66, 3.658, 21.644], [3.116, 3.658, 21.644], [-2.545, 5.741, 22.331], [1.232, 5.74, 22.328], [-0.658, 1.255, 22.998], [3.118, 1.256, 22.998]]}}, {"contact_face": "(100)", "contact_strains_percent": [4.8, -5.0], "area_angstrom2": 49.4, "formula": "C144Ga30N18Ti20", "electron_barrier_eV": 0.86, "hole_barrier_eV": 4.44, "interface_energy_J_per_m2": 4.48, "k_mesh": [4, 4, 1], "largest_force_eV_per_angstrom": 0.143, "relaxation_settled": false, "thickest_mixed_layer_angstrom": 0.0, "contact_atoms": 50, "contact_atoms_over_3.6_angstrom_from_the_semiconductors": 50, "structure_from_the_learned_potential": {"lattice_angstrom": [[7.553, 0.0, 0.0], [-3.777, 6.541, 0.0], [-3.813, 0.688, 36.294]], "species": ["Ti", "Ti", "Ga", "Ga", "Ti", "Ti", "Ga", "Ga", "Ti", "Ga", "Ga", "Ti", "N", "N", "N", "N", "N", "N", "N", "N", "N", "C", "C", "C", "C", "C", "C", "C", "C", "C", "C", "C", "C", "C", "C", "C", "C", "C", "C", "C", "C", "C", "C", "C", "C", "C", "C", "C", "C", "C", "C", "C", "C", "C", "C", "C", "C", "C", "C", "C", "C", "C", "C", "C", "C", "C", "C", "C", "C", "C", "C", "C", "C", "C", "C", "C", "C", "C", "C", "C", "C", "C", "C", "C", "C", "C", "C", "C", "C", "C", "C", "C", "C", "C", "C", "C", "C", "C", "C", "C", "C", "C", "C", "C", "C", "C", "C", "C", "C", "C", "C", "C", "C", "C", "C", "C", "C", "C", "C", "C", "C", "C", "C", "C", "C", "C", "C", "C", "C", "C", "C", "C", "C", "C", "C", "C", "C", "C", "C", "C", "C", "C", "C", "C", "C", "C", "C", "C", "C", "C", "C", "C", "C", "C", "C", "C", "C", "C", "C", "C", "C", "C", "C", "C", "C", "N", "N", "N", "N", "N", "N", "N", "N", "N", "Ti", "Ga", "Ga", "Ti", "Ga", "Ga", "Ti", "Ti", "Ga", "Ga", "Ti", "Ti", "Ga", "Ga", "Ga", "Ga", "Ga", "Ga", "Ti", "Ti", "Ga", "Ga", "Ti", "Ti", "Ga", "Ga", "Ti", "Ti", "Ga", "Ga", "Ti", "Ti", "Ga", "Ga", "Ga", "Ga", "Ga", "Ga"], "cartesian_positions_angstrom": [[2.934, 0.256, -13.78], [1.052, 3.529, -13.764], [3.471, 2.753, -13.046], [1.581, 6.016, -13.043], [6.155, 2.114, -12.655], [4.266, 5.391, -12.564], [-0.634, 4.697, -11.798], [1.209, 1.49, -11.794], [3.718, 0.723, -11.105], [4.655, 3.32, -10.867], [6.441, 0.205, -10.865], [1.959, 4.039, -10.817], [3.77, 0.731, -8.532], [1.268, 5.073, -8.489], [2.499, 2.938, -8.479], [1.249, 0.734, -8.467], [6.305, 0.725, -8.464], [5.028, 2.93, -8.457], [0.004, 2.915, -8.459], [-1.268, 5.098, -8.471], [3.758, 5.102, -8.442], [2.497, 1.459, -7.972], [-0.012, 5.807, -7.974], [5.032, 1.461, -7.972], [-1.256, 3.654, -7.951], [0.006, 1.463, -7.948], [-2.522, 5.826, -7.953], [3.769, 3.664, -7.935], [1.245, 3.643, -7.922], [2.514, 5.816, -7.931], [2.515, 1.464, -6.432], [-0.003, 5.821, -6.433], [-1.266, 3.635, -6.422], [5.027, 1.462, -6.435], [-0.003, 1.463, -6.421], [-2.525, 5.823, -6.426], [3.772, 3.639, -6.415], [1.251, 3.639, -6.408], [2.512, 5.818, -6.41], [2.513, 0.008, -5.92], [5.029, 0.01, -5.916], [3.77, 2.186, -5.91], [-1.263, 2.182, -5.909], [-0.011, 4.366, -5.909], [1.255, 2.185, -5.9], [5.034, 4.371, -5.91], [-0.004, 0.011, -5.906], [2.513, 4.362, -5.898], [3.775, 2.186, -4.367], [5.032, 0.004, -4.368], [-1.258, 6.544, -4.373], [6.295, 2.184, -4.364], [-0.006, 4.371, -4.368], [1.254, 2.182, -4.359], [-0.001, 0.008, -4.364], [5.03, 4.366, -4.37], [2.519, 4.367, -4.363], [5.035, 2.912, -3.857], [3.774, 5.097, -3.855], [6.29, 0.729, -3.856], [-0.003, 2.918, -3.856], [-1.266, 5.092, -3.854], [1.259, 0.728, -3.855], [2.513, 2.912, -3.856], [1.257, 5.091, -3.855], [3.774, 0.732, -3.855], [5.036, 2.907, -2.313], [3.777, 5.088, -2.313], [6.294, 0.727, -2.313], [0.0, 2.907, -2.313], [-1.259, 5.088, -2.313], [1.259, 0.727, -2.313], [2.518, 2.907, -2.313], [1.259, 5.088, -2.313], [3.777, 0.727, -2.313], [-1.259, 3.634, -1.799], [-2.518, 5.814, -1.799], [0.0, 1.454, -1.799], [1.259, 3.634, -1.799], [0.0, 5.814, -1.799], [2.518, 1.454, -1.799], [3.777, 3.634, -1.799], [2.518, 5.814, -1.799], [5.036, 1.454, -1.799], [-1.259, 3.634, -0.257], [-2.518, 5.814, -0.257], [0.0, 1.454, -0.257], [1.259, 3.634, -0.257], [0.0, 5.814, -0.257], [2.518, 1.454, -0.257], [3.777, 3.634, -0.257], [2.518, 5.814, -0.257], [5.036, 1.454, -0.257], [0.0, 4.361, 0.257], [-1.259, 6.541, 0.257], [1.259, 2.18, 0.257], [2.518, 4.361, 0.257], [1.259, 6.541, 0.257], [3.777, 2.18, 0.257], [5.036, 4.361, 0.257], [0.0, 0.0, 0.257], [-1.259, 2.18, 0.257], [0.0, 4.361, 1.799], [-1.259, 6.541, 1.799], [1.259, 2.18, 1.799], [2.518, 4.361, 1.799], [1.259, 6.541, 1.799], [3.777, 2.18, 1.799], [5.036, 4.361, 1.799], [0.0, 0.0, 1.799], [-1.259, 2.18, 1.799], [1.259, 5.088, 2.313], [3.777, 0.727, 2.313], [2.518, 2.907, 2.313], [3.777, 5.088, 2.313], [6.294, 0.727, 2.313], [5.036, 2.907, 2.313], [-1.259, 5.088, 2.313], [1.259, 0.727, 2.313], [0.0, 2.907, 2.313], [1.265, 5.078, 3.849], [3.78, 0.718, 3.857], [2.521, 2.902, 3.849], [3.78, 5.078, 3.856], [6.299, 0.722, 3.86], [5.04, 2.903, 3.856], [-1.257, 5.078, 3.859], [1.262, 0.72, 3.862], [0.002, 2.898, 3.852], [5.037, 1.452, 4.361], [-1.254, 3.624, 4.361], [0.003, 5.804, 4.36], [2.523, 5.807, 4.363], [2.523, 1.451, 4.367], [1.262, 3.624, 4.363], [3.779, 3.624, 4.368], [0.004, 1.449, 4.368], [-2.517, 5.806, 4.37], [0.01, 5.805, 5.895], [-1.252, 3.628, 5.9], [2.523, 5.806, 5.91], [2.52, 1.46, 5.912], [-2.516, 5.808, 5.907], [1.27, 3.629, 5.904], [5.046, 1.451, 5.913], [3.778, 3.625, 5.915], [0.005, 1.449, 5.914], [2.526, -0.001, 6.4], [0.012, 4.352, 6.403], [5.039, -0.007, 6.401], [5.042, 4.354, 6.41], [-1.248, 2.181, 6.414], [7.559, -0.004, 6.419], [2.518, 4.352, 6.426], [1.262, 2.182, 6.427], [3.779, 2.172, 6.428], [5.049, 0.003, 7.915], [-0.003, 4.366, 7.921], [-1.243, 6.521, 7.925], [5.04, 4.347, 7.94], [6.292, 2.169, 7.943], [3.772, 6.521, 7.952], [2.535, 4.361, 7.963], [1.265, 2.17, 7.965], [3.803, 2.167, 7.969], [-1.247, 5.083, 8.436], [1.269, 0.702, 8.463], [6.292, 0.716, 8.464], [3.786, 5.073, 8.466], [-0.004, 2.912, 8.46], [5.045, 2.899, 8.465], [1.254, 5.104, 8.478], [3.794, 0.694, 8.49], [2.528, 2.897, 8.535], [0.601, 6.11, 10.819], [1.672, 0.341, 10.864], [-0.138, 3.44, 10.869], [2.571, 2.972, 11.104], [3.181, 5.516, 11.789], [5.093, 2.168, 11.796], [-1.738, 4.814, 12.559], [0.158, 1.538, 12.65], [2.845, 0.912, 13.04], [0.943, 4.181, 13.052], [5.259, 0.124, 13.754], [3.376, 3.401, 13.77], [-3.397, 6.029, 14.325], [-1.512, 2.763, 14.32], [1.249, 2.175, 15.021], [-0.647, 5.444, 14.984], [2.124, 4.863, 15.65], [4.016, 1.586, 15.65], [6.696, 0.957, 16.242], [4.817, 4.231, 16.246], [1.616, 0.208, 17.005], [-0.27, 3.476, 17.003], [0.474, 6.086, 17.338], [2.375, 2.822, 17.342], [3.138, 5.445, 18.146], [5.026, 2.174, 18.145], [0.121, 1.522, 18.947], [-1.754, 4.8, 18.952], [0.878, 4.138, 19.288], [2.765, 0.871, 19.287], [5.231, 0.11, 20.04], [3.351, 3.386, 20.043], [-3.401, 6.026, 20.637], [-1.516, 2.761, 20.637], [1.244, 2.174, 21.273], [-0.639, 5.449, 21.31], [2.12, 4.861, 21.965], [4.012, 1.585, 21.962]]}, "structure_relaxed_in_r2scan": {"lattice_angstrom": [[7.553, 0.0, 0.0], [-3.777, 6.541, 0.0], [-3.784, 0.66, 38.756]], "species": ["Ti", "Ti", "Ga", "Ga", "Ti", "Ti", "Ga", "Ga", "Ti", "Ga", "Ga", "Ti", "N", "N", "N", "N", "N", "N", "N", "N", "N", "C", "C", "C", "C", "C", "C", "C", "C", "C", "C", "C", "C", "C", "C", "C", "C", "C", "C", "C", "C", "C", "C", "C", "C", "C", "C", "C", "C", "C", "C", "C", "C", "C", "C", "C", "C", "C", "C", "C", "C", "C", "C", "C", "C", "C", "C", "C", "C", "C", "C", "C", "C", "C", "C", "C", "C", "C", "C", "C", "C", "C", "C", "C", "C", "C", "C", "C", "C", "C", "C", "C", "C", "C", "C", "C", "C", "C", "C", "C", "C", "C", "C", "C", "C", "C", "C", "C", "C", "C", "C", "C", "C", "C", "C", "C", "C", "C", "C", "C", "C", "C", "C", "C", "C", "C", "C", "C", "C", "C", "C", "C", "C", "C", "C", "C", "C", "C", "C", "C", "C", "C", "C", "C", "C", "C", "C", "C", "C", "C", "C", "C", "C", "C", "C", "C", "C", "C", "C", "C", "C", "C", "C", "C", "C", "N", "N", "N", "N", "N", "N", "N", "N", "N", "Ti", "Ga", "Ga", "Ti", "Ga", "Ga", "Ti", "Ti", "Ga", "Ga", "Ti", "Ti", "Ga", "Ga", "Ga", "Ga", "Ga", "Ga", "Ti", "Ti", "Ga", "Ga", "Ti", "Ti", "Ga", "Ga", "Ti", "Ti", "Ga", "Ga", "Ti", "Ti", "Ga", "Ga", "Ga", "Ga", "Ga", "Ga"], "cartesian_positions_angstrom": [[2.861, 0.229, -15.153], [0.974, 3.5, -15.15], [3.462, 2.746, -14.429], [1.574, 6.015, -14.429], [6.12, 2.104, -13.929], [4.232, 5.374, -13.928], [-0.72, 4.712, -13.098], [1.168, 1.442, -13.1], [3.753, 0.738, -12.519], [4.45, 3.346, -12.102], [6.337, 0.078, -12.103], [1.866, 4.011, -12.525], [3.779, 0.722, -8.474], [1.264, 5.082, -8.469], [2.521, 2.904, -8.468], [1.264, 0.722, -8.472], [6.299, 0.723, -8.468], [5.041, 2.903, -8.467], [0.003, 2.902, -8.471], [-1.255, 5.085, -8.471], [3.779, 5.083, -8.47], [2.521, 1.45, -7.968], [0.005, 5.809, -7.968], [5.04, 1.449, -7.968], [-1.255, 3.631, -7.968], [0.004, 1.449, -7.968], [-2.516, 5.809, -7.969], [3.782, 3.63, -7.968], [1.262, 3.629, -7.965], [2.522, 5.812, -7.967], [2.52, 1.451, -6.423], [0.002, 5.812, -6.424], [-1.255, 3.63, -6.423], [5.038, 1.45, -6.422], [0.002, 1.452, -6.422], [-2.517, 5.811, -6.424], [3.78, 3.632, -6.423], [1.261, 3.631, -6.422], [2.52, 5.81, -6.422], [2.519, -0.003, -5.912], [5.038, -0.004, -5.911], [3.779, 2.178, -5.912], [-1.257, 2.177, -5.909], [0.002, 4.358, -5.911], [1.261, 2.178, -5.911], [5.039, 4.358, -5.911], [0.001, -0.002, -5.911], [2.521, 4.357, -5.911], [3.778, 2.177, -4.368], [5.037, -0.001, -4.368], [-1.258, 6.54, -4.369], [6.294, 2.179, -4.367], [0.001, 4.359, -4.369], [1.26, 2.178, -4.369], [0.001, -0.002, -4.369], [5.037, 4.36, -4.368], [2.518, 4.358, -4.369], [5.036, 2.907, -3.854], [3.777, 5.086, -3.855], [6.296, 0.725, -3.854], [0.001, 2.905, -3.854], [-1.258, 5.086, -3.854], [1.26, 0.725, -3.854], [2.52, 2.905, -3.855], [1.26, 5.087, -3.855], [3.777, 0.725, -3.854], [5.036, 2.907, -2.313], [3.777, 5.088, -2.313], [6.294, 0.727, -2.313], [0.0, 2.907, -2.313], [-1.259, 5.088, -2.313], [1.259, 0.727, -2.313], [2.518, 2.907, -2.313], [1.259, 5.088, -2.313], [3.777, 0.727, -2.313], [-1.259, 3.634, -1.799], [-2.518, 5.814, -1.799], [0.0, 1.454, -1.799], [1.259, 3.634, -1.799], [0.0, 5.814, -1.799], [2.518, 1.454, -1.799], [3.777, 3.634, -1.799], [2.518, 5.814, -1.799], [5.036, 1.454, -1.799], [-1.259, 3.634, -0.257], [-2.518, 5.814, -0.257], [0.0, 1.454, -0.257], [1.259, 3.634, -0.257], [0.0, 5.814, -0.257], [2.518, 1.454, -0.257], [3.777, 3.634, -0.257], [2.518, 5.814, -0.257], [5.036, 1.454, -0.257], [0.0, 4.361, 0.257], [-1.259, 6.541, 0.257], [1.259, 2.18, 0.257], [2.518, 4.361, 0.257], [1.259, 6.541, 0.257], [3.777, 2.18, 0.257], [5.036, 4.361, 0.257], [0.0, 0.0, 0.257], [-1.259, 2.18, 0.257], [0.0, 4.361, 1.799], [-1.259, 6.541, 1.799], [1.259, 2.18, 1.799], [2.518, 4.361, 1.799], [1.259, 6.541, 1.799], [3.777, 2.18, 1.799], [5.036, 4.361, 1.799], [0.0, 0.0, 1.799], [-1.259, 2.18, 1.799], [1.259, 5.088, 2.313], [3.777, 0.727, 2.313], [2.518, 2.907, 2.313], [3.777, 5.088, 2.313], [6.294, 0.727, 2.313], [5.036, 2.907, 2.313], [-1.259, 5.088, 2.313], [1.259, 0.727, 2.313], [0.0, 2.907, 2.313], [1.258, 5.087, 3.854], [3.775, 0.726, 3.854], [2.516, 2.908, 3.854], [3.776, 5.088, 3.854], [6.294, 0.728, 3.854], [5.037, 2.907, 3.853], [-1.259, 5.088, 3.854], [1.258, 0.726, 3.854], [-0.003, 2.907, 3.854], [5.034, 1.454, 4.37], [-1.26, 3.635, 4.369], [-0.001, 5.814, 4.369], [2.516, 5.815, 4.369], [2.516, 1.454, 4.368], [1.256, 3.633, 4.369], [3.777, 3.633, 4.368], [-0.0, 1.454, 4.369], [-2.518, 5.814, 4.368], [-0.003, 5.813, 5.911], [-1.261, 3.635, 5.911], [2.516, 5.814, 5.912], [2.516, 1.453, 5.913], [-2.519, 5.813, 5.911], [1.257, 3.635, 5.913], [5.034, 1.454, 5.912], [3.774, 3.634, 5.912], [-0.002, 1.454, 5.912], [2.516, -0.001, 6.425], [-0.002, 4.361, 6.424], [5.032, -0.001, 6.422], [5.033, 4.361, 6.424], [-1.261, 2.182, 6.423], [7.552, -0.001, 6.422], [2.516, 4.362, 6.426], [1.258, 2.181, 6.424], [3.775, 2.18, 6.425], [5.033, 0.002, 7.966], [-0.004, 4.358, 7.969], [-1.264, 6.54, 7.969], [5.034, 4.361, 7.968], [6.291, 2.182, 7.969], [3.774, 6.54, 7.968], [2.512, 4.361, 7.972], [1.256, 2.18, 7.97], [3.774, 2.179, 7.97], [-1.261, 5.086, 8.47], [1.253, 0.728, 8.466], [6.292, 0.728, 8.473], [3.772, 5.086, 8.471], [-0.004, 2.904, 8.467], [5.031, 2.907, 8.474], [1.254, 5.09, 8.469], [3.774, 0.726, 8.47], [2.516, 2.907, 8.477], [0.626, 6.16, 12.234], [1.815, 0.281, 11.841], [-0.07, 3.549, 11.841], [2.517, 2.888, 12.23], [3.214, 5.457, 12.808], [5.104, 2.186, 12.805], [-1.732, 4.798, 13.653], [0.153, 1.527, 13.652], [2.816, 0.888, 14.152], [0.927, 4.158, 14.153], [5.302, 0.131, 14.87], [3.414, 3.403, 14.868], [-3.343, 6.04, 15.402], [-1.455, 2.768, 15.402], [1.274, 2.162, 16.073], [-0.615, 5.434, 16.074], [2.129, 4.84, 16.757], [4.017, 1.57, 16.756], [6.716, 0.936, 17.322], [4.828, 4.207, 17.321], [1.614, 0.176, 18.086], [-0.274, 3.447, 18.086], [0.468, 6.053, 18.45], [2.356, 2.781, 18.451], [3.133, 5.415, 19.24], [5.021, 2.145, 19.24], [0.132, 1.508, 20.03], [-1.757, 4.778, 20.03], [0.873, 4.114, 20.394], [2.762, 0.843, 20.394], [5.214, 0.083, 21.157], [3.325, 3.354, 21.157], [-3.417, 5.99, 21.722], [-1.529, 2.72, 21.722], [1.216, 2.129, 22.407], [-0.672, 5.4, 22.406], [2.054, 4.792, 23.076], [3.943, 1.52, 23.075]]}}], "notes_on_the_results": {"notes": ["the relaxation of cells 1 and 2 stopped before it had settled, so those values aren't a fully relaxed interface's"]}, "run_times": ["structure search with the learned potential PET-MAD, 2 runs (212 to 230 atoms): 1,606 to 1,634 s each on 16 vCPUs (AMD EPYC).", "r²SCAN relaxation in our DFT code, 2 runs (212 to 230 atoms): 1,062 to 1,533 s each on 16 vCPUs (Intel Xeon).", "r²SCAN single point in our DFT code, 2 runs (212 to 230 atoms): 916 to 1,441 s each on 16 vCPUs (Intel Xeon)."]}